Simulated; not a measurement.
{"formula": "InGa2As3", "space_group": "Cc", "property": "quasiparticle band gap", "method": {"name": "G₀W₀ from r²SCAN, without phonons or spin–orbit coupling, but for the values that name the coupling", "program": "dft", "known_error": "In our tests on 16 semiconductors with heavy atoms, none an oxide, G₀W₀ from r²SCAN missed the measured band gap by 0.2 eV on average without spin–orbit coupling, and by 0.13 with it."}, "notes": ["For the gap with spin–orbit coupling, each band edge is moved as the coupling moves it in r²SCAN.", "The DFT code gives the quasiparticle levels, and our own scripts extrapolate them in plane waves and k-points and interpolate them onto a denser mesh of k-points."], "structure": {"cell": {"a": 7.085, "b": 12.295, "c": 7.073, "beta": 109.27}, "sites": [["In", "4a", 0, 0.086, 0], ["Ga", "4a", 0.0003, 0.417, -0.0001], ["Ga", "4a", 0.4992, 0.246, -0.0006], ["As", "4a", 0.364, 0.4071, 0.1102], ["As", "4a", 0.3675, 0.2399, 0.6302], ["As", "4a", 0.3918, 0.0817, 0.1321]], "relaxed_in": "r²SCAN+rVV10", "starting_structure": "a calculated one from the Alexandria database"}, "values": {"band_gap_eV": 1.02, "gap_type": "direct", "valence_top_at": "Γ", "conduction_bottom_at": "Γ", "least_direct_gap_eV": 1.02, "numerical_error_eV": 0.06, "quasiparticle_weight_at_valence_top": 0.76, "quasiparticle_weight_at_conduction_bottom": 0.78, "gap_between_the_same_states_in_r²SCAN_eV": 0.66, "gap_between_the_same_states_with_bare_exchange_eV": 5.4, "band_gap_with_spin_orbit_eV": 0.92, "least_direct_gap_with_spin_orbit_eV": 0.92}, "ground_state": {"method": "r²SCAN+rVV10", "program": "dft", "energy_above_hull_meV_per_atom": 11, "band_gap_eV": 0.64, "magnetic_order": "none"}, "notes_on_the_results": {"notes": ["G₀W₀ starts from r²SCAN without rVV10, whose gap on this structure is 0.66 eV.", "On 80 k-points, with the screening and the empty bands cut off at 100 eV, G₀W₀'s gap is an unconverged 1.13 eV. Extrapolating the mesh, from 36 and 80 points, changes that by +0.03 eV. Extrapolating the basis, by runs with harder PAW files and cutoffs of up to 260 eV on a coarser mesh, and by a remainder that is fitted to higher cutoffs in small cells, changes it by −0.13 eV. The numerical error is about ±0.06 eV, mostly from the basis."]}, "run_times": {"this_property": ["G₀W₀@r²SCAN quasiparticle energies with their ground state, 3 runs (12 atoms): from 24 s (4 k-points, 1,508 bands, 165 eV screening cutoff) to 53 s (36 k-points, 744 bands, 100 eV screening cutoff) on 16 vCPUs (AMD EPYC), summing to 1.9 min.", "G₀W₀@r²SCAN quasiparticle energies with their ground state, 2 runs (12 atoms, 4 k-points): 19 s (744 bands, 100 eV screening cutoff) and 45 s (818 bands, 105 eV screening cutoff) on 4 vCPUs (AMD EPYC).", "G₀W₀@r²SCAN quasiparticle energies with their ground state, 2 runs (12 atoms): 44 s (4 k-points, 2,876 bands, 260 eV screening cutoff) and 77 s (80 k-points, 744 bands, 100 eV screening cutoff) on 60 vCPUs (Intel Xeon).", "r²SCAN+rVV10 single point with band energies, 2 runs (12 atoms, 100 k-points): 11 s (bands at 22 k-points) and 12 s (bands at 18 k-points) on 16 vCPUs (AMD EPYC).", "r²SCAN single point, 2 runs (12 atoms): 11 s (36 k-points) and 29 s (135 k-points) on 4 vCPUs (AMD EPYC).", "r²SCAN single point with band energies (12 atoms, 100 k-points, bands at 150 k-points): 32 s on 16 vCPUs (AMD EPYC).", "r²SCAN single point with band energies (12 atoms, 100 k-points, bands at 5 k-points): 25 s on 4 vCPUs (AMD EPYC).", "r²SCAN+SOC single point with band energies (12 atoms, 60 k-points, with a search for the band edges over many further k-points): 30 s on 16 vCPUs (AMD EPYC).", "Together these used 3.0 vCPU-hours."]}}